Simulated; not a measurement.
{"formula": "AuSn4", "space_group": "Ccce", "property": "relaxed structure and ground state", "method": {"name": "BLYP", "program": "dft", "in_general": "The crystal is relaxed with density functional theory in a plane-wave PAW code, using BLYP, a GGA functional, with spin. DFT starts from a learned potential's guess (PET-MAD or PET-OMat) where that lies near the starting structure, and from the starting structure too where the guess goes far. A few collinear magnetic orders are tried wherever a moment survives, and the relaxation keeps the starting symmetry unless such an order lowers it. All this is at 0 K, for perfectly ordered crystals, without zero-point energy, spin–orbit coupling, a Hubbard U or long-range dispersion forces."}, "structure": {"origin_choice": 2, "cell": {"a": 6.891, "b": 12.312, "c": 6.814}, "sites": [["Au", "4a", 0, 0.25, 0.25], ["Sn", "16i", 0.1664, 0.1214, 0.5856]], "relaxed_in": "BLYP", "starting_structure": "a calculated one from the Materials Project", "before_relaxation": {"space_group": "Ccce", "origin_choice": 2, "cell": {"a": 6.494, "b": 11.966, "c": 6.567}, "sites": [["Au", "4a", 0, 0.25, 0.25], ["Sn", "16i", 0.1645, 0.119, 0.5827]]}}, "values": {"volume_Å3_per_atom": 28.91, "density_g_per_cm3": 7.72, "formation_energy_eV_per_atom": 0.055, "band_gap_eV": 0.0, "magnetic_order": "none"}, "measured": ["Measured at an unlisted temperature, in space group Aea2: a = 6.512 Å, b = 6.516 Å and c = 11.707 Å (Journal of the Less Common Metals, 1984; COD 1510307). The relaxed volume is 16.4% larger. The relaxed crystal is more symmetric than the measured one: its cell's shape differs by strains of up to 0.5%, and its atoms are displaced by up to 0.09 Å."], "notes_on_the_results": {"notes": ["Relaxed AuSn₄: space group Ccce, 10 atoms in the primitive cell, 28.91 Å³ per atom, 7.72 g/cm³", "Neighbours: Au has 8 Sn at 3.01 Å [square antiprism]. Sn has 2 Au at 3.01 Å and 7 Sn at 3.20 to 3.64 Å.", "Formation energy: 0.055 eV per atom, from fcc Au (space group Fm-3m) and grey Sn (space group Fd-3m).", "Magnetism: no moments survive from a start with parallel spins.", "Band gap (BLYP): none, so it is a metal. The density of states at the Fermi level, averaged over about 0.1 eV, is 0.55 per eV per atom."]}, "run_times": {"this_calculation": ["The learned potential PET-MAD, first guess at the structure, which DFT may not use (10 atoms): 12 s on 4 vCPUs (AMD EPYC).", "BLYP single point, 4 runs (10 atoms): from 7 s (144 k-points, light settings) to 18 s (36 k-points, spin-polarised) on 4 vCPUs (Intel Xeon), summing to 53 s.", "BLYP relaxation (10 atoms, 144 k-points, 7 steps): 29 s on 4 vCPUs (Intel Xeon).", "BLYP relaxation (10 atoms, 320 k-points, 6 steps): 29 s on 16 vCPUs (Intel Xeon).", "BLYP single point with band energies (10 atoms, 144 k-points, bands at 137 k-points): 15 s on 16 vCPUs (Intel Xeon).", "Together these used 18 vCPU-minutes."]}}